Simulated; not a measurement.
{"material": "amorphous As₃₄Te₆₆", "family": "selector and phase-change alloys", "design": {"base": "Te", "second": "As", "second_percent": 34, "third": null, "third_percent": 0, "fourth": null, "fourth_percent": 0}, "nominal_atomic_percent": {"As": 34.0, "Te": 66.0}, "method": "One cell of this glass, which learned potentials quenched from the melt and DFT then relaxed. One cell's values scatter about the glass's. The melts were cooled under a load, which was chosen to bring six trial glasses near their measured densities. So fast a quench leaves more disorder than a real glass has, and the composition may really crystallise or unmix. VASP then calculated the cells in r²SCAN+rVV10 at one k-point, without spin. A learned potential proposes how the ions follow a strain or a field, and directions in which it slides are pinned. That can leave one cell's modulus a fifth too high. The moduli are Voigt's averages, an upper bound. Neighbours are counted within 0.4 Å of the sum of their covalent radii but not across four-membered rings, and their means are over the atoms. The mean bond length averages each kind of bond's median. The formation energy is from the elements' crystals and molecules, with no correction. The electrons' responses are plain r²SCAN's. The spectrum is of independent electrons on a finer mesh, with the empty bands raised by HSE06's shift. Tauc's line is fitted where α is 100,000 to 400,000 per cm. The index is at 1550 nm, from that spectrum alone. The index leaves out the defects' absorption, below the Tauc gap or under 0.25 eV in r²SCAN. A nearly gapless cell's index can be a fifth from the others'.", "check_against_measurements": {"summary": "Against measurements on chalcogenide films and glasses, this method's mean error, and its root-mean-square error in a change, were: density 3% low and 4% (32 cases, and 1 with no value); Young's modulus 14% low and 20% (32 cases); index 7% high and 11% (18 cases); dielectric constant κ 4% high and 24% (8 cases, and 2 with no value); Tauc gap 22% low and 29% (27 cases). Over amorphous materials of all sorts, they were 1% high and 2% for 50 bond lengths, and 1% high and 13% for 53 coordination numbers. Between like materials the Tauc gap did no better than predicting no change. There were too few cases to judge dielectric constant κ. No formation energy or thermal conductivity was compared.", "properties": {"density": {"bar": "met", "least_change_taken_as_resolved": "10%"}, "Young's modulus": {"bar": "missed, with an error in a change of 20%, against a bar of 13% and 44% for predicting no change", "least_change_taken_as_resolved": "22%"}, "refractive index": {"bar": "missed, with an error in a change of 11%, against a bar of 3.5% and 22% for predicting no change", "least_change_taken_as_resolved": "13%"}, "mean bond length": {"bar": "missed, with an error in a change of 2.7% among films, against a bar of 2% and 22% for predicting no change", "least_change_taken_as_resolved": "4%"}, "mean coordination number": {"bar": "missed, with an error in a change of 13% (15% among films), against a bar of 10% and 69% for predicting no change", "least_change_taken_as_resolved": "17%"}}, "failed": {"Tauc gap, between like materials": "an error in a change of 29%, against a bar of 9% and 24% for predicting no change"}}, "atoms_in_the_cell": {"As": 34, "Te": 66}, "density_g_per_cm3": 5.44, "youngs_modulus_gpa": 21.131, "mean_coordination": 2.4, "mean_bond_length_angstrom": 2.681, "formation_energy_ev_per_atom": 0.115, "refractive_index": 4.463, "tauc_gap_ev": 0.733, "bulk_modulus_gpa": 16.032, "shear_modulus_gpa": 8.252, "hse06_gap_between_levels_at_gamma_ev": 0.367, "failures": ["It gave no response to a field. Its gap in r²SCAN is under 0.25 eV, which is too narrow for a finite field."], "structure_from_the_learned_potential": {"cubic_cell_side_angstrom": 14.762, "positions_angstrom": {"As": [[11.404, 12.709, 10.41], [12.062, 3.117, 8.396], [14.244, 0.273, 8.929], [2.677, 0.169, 14.252], [12.725, 6.677, 7.966], [11.366, 0.026, 6.859], [8.173, 0.746, 6.051], [14.717, 12.044, 0.441], [9.741, 8.235, 7.12], [13.747, 0.823, 6.539], [1.683, 7.707, 8.825], [7.402, 13.995, 4.218], [7.168, 4.148, 0.151], [11.917, 1.542, 1.262], [6.205, 8.664, 8.994], [4.864, 8.182, 11.066], [9.756, 12.219, 12.191], [3.498, 3.57, 13.1], [13.87, 9.747, 8.26], [9.738, 5.835, 2.533], [3.121, 3.605, 7.08], [0.168, 5.668, 8.729], [2.951, 8.065, 6.661], [8.145, 1.297, 0.569], [3.908, 10.227, 7.501], [1.462, 7.747, 1.903], [14.207, 13.328, 5.545], [9.825, 2.721, 1.727], [1.898, 9.875, 2.97], [12.129, 11.164, 7.2], [6.619, 7.394, 5.224], [1.988, 11.678, 6.921], [13.046, 6.423, 1.825], [9.474, 1.049, 13.182]], "Te": [[8.207, 7.157, 9.728], [0.427, 14.427, 1.535], [6.129, 13.386, 14.371], [14.637, 6.843, 3.87], [7.657, 9.63, 6.139], [8.692, 3.329, 11.815], [1.58, 13.5, 3.896], [10.312, 10.695, 9.041], [5.309, 13.529, 6.976], [6.494, 2.798, 10.175], [13.267, 10.96, 2.46], [3.702, 4.632, 2.91], [2.56, 1.351, 5.837], [5.529, 0.717, 3.231], [4.277, 12.148, 11.45], [9.054, 6.164, 5.649], [0.754, 4.637, 6.438], [12.686, 8.245, 11.473], [4.913, 1.342, 12.758], [13.158, 11.311, 11.74], [7.143, 5.198, 2.57], [12.321, 2.447, 13.561], [14.635, 4.571, 0.756], [0.366, 9.824, 5.928], [11.478, 9.442, 5.367], [1.775, 2.78, 3.561], [8.128, 11.58, 0.358], [7.185, 9.53, 13.344], [6.966, 11.062, 10.323], [10.054, 4.853, 0.063], [9.169, 14.168, 2.214], [4.479, 13.231, 1.911], [11.09, 13.327, 14.189], [4.207, 6.986, 14.649], [14.094, 8.512, 0.531], [10.903, 9.439, 0.112], [13.143, 14.604, 12.8], [1.757, 13.105, 12.643], [12.248, 5.442, 5.716], [5.594, 9.098, 1.062], [2.383, 10.933, 0.582], [0.952, 5.962, 13.224], [10.401, 1.823, 5.194], [5.136, 6.528, 7.256], [4.155, 8.631, 3.632], [7.976, 14.128, 11.75], [7.674, 12.586, 8.031], [11.1, 5.242, 9.582], [9.516, 8.462, 2.284], [10.53, 1.144, 9.148], [14.118, 2.706, 9.986], [1.261, 2.258, 13.417], [6.482, 2.757, 5.955], [13.078, 3.13, 2.961], [2.853, 9.886, 10.663], [7.735, 4.16, 7.992], [4.866, 11.247, 5.202], [3.062, 2.558, 9.481], [4.569, 3.01, 0.742], [12.309, 13.354, 3.775], [3.347, 6.197, 10.223], [13.272, 5.511, 11.919], [2.128, 0.014, 8.925], [9.905, 8.341, 12.443], [0.523, 11.786, 9.176], [6.268, 5.925, 13.14]]}}, "structure_relaxed_by_dft": {"cubic_cell_side_angstrom": 14.96, "positions_angstrom": {"As": [[11.454, 13.017, 10.405], [12.122, 3.245, 8.65], [14.536, 0.293, 9.092], [2.808, 0.108, 14.264], [12.951, 6.78, 8.204], [11.555, 0.019, 7.27], [8.347, 0.653, 6.156], [14.765, 12.202, 0.664], [9.958, 8.143, 7.431], [13.909, 0.851, 6.733], [1.681, 7.891, 8.676], [7.603, 14.173, 4.212], [7.426, 4.268, 0.118], [12.094, 1.503, 1.091], [6.344, 8.712, 9.202], [4.802, 8.297, 11.173], [9.864, 12.44, 12.24], [3.665, 3.375, 13.26], [13.945, 10.177, 8.958], [9.857, 5.964, 2.642], [3.066, 3.748, 6.778], [0.333, 5.787, 8.551], [3.065, 8.042, 6.578], [8.224, 1.383, 0.574], [3.951, 10.239, 7.39], [1.079, 7.656, 2.432], [14.279, 13.526, 5.708], [10.038, 2.713, 1.69], [1.734, 9.901, 3.245], [12.313, 11.341, 7.411], [6.825, 7.667, 5.34], [1.891, 11.448, 6.735], [13.099, 6.636, 0.796], [9.56, 1.059, 13.392]], "Te": [[8.302, 7.204, 10.009], [0.434, 14.578, 1.641], [6.263, 13.653, 14.537], [13.532, 7.44, 3.273], [7.95, 9.704, 6.542], [8.881, 3.337, 12.08], [1.449, 13.618, 4.023], [10.226, 11.174, 8.965], [4.975, 13.546, 7.07], [6.615, 3.069, 10.487], [13.332, 11.262, 2.773], [3.7, 4.457, 2.624], [2.477, 1.376, 5.838], [5.563, 0.554, 3.412], [4.322, 12.036, 12.117], [9.194, 6.196, 5.801], [0.778, 5.01, 6.113], [12.968, 8.287, 11.905], [4.685, 1.068, 12.486], [13.3, 11.46, 11.445], [7.329, 5.166, 2.627], [12.579, 2.473, 13.659], [14.791, 4.603, 0.829], [0.232, 9.43, 6.37], [11.703, 9.44, 5.753], [1.792, 2.663, 3.444], [8.249, 11.745, 0.216], [7.37, 9.545, 13.608], [6.94, 11.105, 10.546], [10.191, 4.908, 0.127], [9.258, 14.411, 2.134], [4.666, 13.36, 1.908], [11.369, 13.416, 14.189], [4.474, 7.133, 0.191], [0.052, 8.391, 0.082], [11.203, 9.486, 0.378], [13.35, 14.857, 12.874], [1.73, 13.095, 12.919], [12.258, 5.388, 6.148], [5.726, 9.453, 1.179], [2.179, 10.991, 0.855], [1.585, 6.851, 13.052], [10.661, 1.612, 5.386], [5.253, 6.606, 7.183], [4.136, 8.759, 3.567], [8.127, 14.402, 11.858], [7.259, 13.007, 8.45], [11.555, 5.373, 10.085], [9.406, 8.533, 2.208], [10.584, 1.265, 9.442], [14.313, 2.735, 10.032], [1.316, 2.204, 13.64], [6.726, 2.693, 6.18], [13.305, 3.253, 2.691], [2.836, 10.041, 10.809], [7.801, 4.378, 8.216], [5.001, 11.318, 5.204], [3.061, 2.909, 9.293], [4.841, 2.85, 0.673], [12.374, 13.635, 3.901], [3.295, 6.316, 10.329], [14.155, 5.703, 12.023], [2.239, 0.279, 9.051], [10.23, 8.443, 12.89], [0.832, 12.014, 9.096], [6.37, 6.158, 13.443]]}}, "run_times": ["melt and quench on a learned NEP in LAMMPS, and an anneal on PET-MAD-S 1.6, 6 runs (100 atoms): 639 to 839 s each on 4 vCPUs (AMD EPYC, Intel Xeon).", "r²SCAN+rVV10 relaxation in VASP, 6 runs (100 atoms): 1,863 to 3,183 s each on 16 vCPUs (AMD EPYC, Intel Xeon).", "r²SCAN response to a field in VASP, with no result, 2 runs: 145 to 13,626 s each on 16 vCPUs (AMD EPYC).", "r²SCAN+rVV10 elastic constants in VASP, 6 runs (100 atoms): 948 to 1,463 s each on 16 vCPUs (AMD EPYC).", "HSE06 levels in VASP, 4 runs (100 atoms): 171 to 319 s each on 16 vCPUs (AMD EPYC, Intel Xeon).", "r²SCAN optical spectrum in VASP, 4 runs (100 atoms): 443 to 693 s each on 16 vCPUs (AMD EPYC, Intel Xeon).", "r²SCAN response to a field in VASP, 2 runs (100 atoms): 3,252 to 3,388 s each on 16 vCPUs (AMD EPYC).", "r²SCAN+rVV10 force constants in VASP (100 atoms): 640 s on 16 vCPUs (AMD EPYC)."]}